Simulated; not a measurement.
{"formula": "Ag3SnF7", "space_group": "Cm", "property": "second-order optical susceptibility", "method": {"name": "r²SCAN perturbation theory to third order, for the electrons at low frequency with the ions held", "program": "The DFT code, with our own scripts for the figures over directions", "known_error": "In our tests on CdTe, ZnGeP₂, GaAs and ZnO, whose gaps in r²SCAN are under 1.5 eV, the largest entries were 1.2, 1.2, 1.35 and 3.2 times those measured with infrared light (ZnO's by Zu et al., arXiv:2304.14532), and a smaller entry was far rougher."}, "notes": ["The response has local fields but no excitons, and keeps r²SCAN's own gap, which is about 1.4 eV on its k-mesh, though a mesh can miss the band edges.", "d is half of χ⁽²⁾, in Voigt's notation with x along a, y along b and z normal to both. Symmetry, and Kleinman's at low frequency, gives the entries that aren't listed, and all change sign in the inverted crystal.", "A powder's d is Kurtz and Perry's root mean square over orientations, which ignores phase matching. The largest d is a size, without its sign.", "Where a cation has a lone pair, as Pb, Bi and Sn can, r²SCAN can greatly overstate the polar distortion, as it did in PbTiO₃ and Sn₂P₂S₆.", "The values leave out spin–orbit coupling.", "The remaining notes are on the crystal's structure and ground state.", "r²SCAN puts Cu's and Ag's filled d levels too high, so such a compound's gap is typically 1 to 2 eV too narrow, and can close.", "With spin–orbit coupling a gap in r²SCAN is usually too narrow, so it needn't be nearer the real one than the gap without."], "values": {"powder_d_pm_per_V": 3.27, "largest_d_with_pump_and_harmonic_polarised_alike_pm_per_V": 6.58, "light_polarised_for_that_d": "at θ = 72° from z and φ = 180° from x", "d_pm_per_V": {"d11": -4.85, "d31": 3.34, "d33": -1.87, "d13": 1.25, "d12": -1.23, "d32": 1.19}, "refractive_indices_for_light_polarised": {"at θ = 74° from z and φ = 180° from x": 1.703, "at θ = 16° from z and φ = 0° from x": 1.706, "along b": 1.709}, "miller_ratio_pm_per_V": 0.469}, "structure": {"cell": {"a": 7.939, "b": 7.881, "c": 5.92, "beta": 121.99}, "sites": [["Ag", "2a", 0, 0, 0], ["Ag", "4b", 0.0093, 0.2472, 0.3947], ["Sn", "2a", 0.4781, 0, 0.8682], ["F", "2a", 0.2142, 0, 0.4928], ["F", "2a", 0.3209, 0, 0.038], ["F", "2a", 0.637, 0, 0.6998], ["F", "4b", 0.178, 0.3436, 0.1707], ["F", "4b", 0.4046, 0.2462, 0.734]], "relaxed_in": "r²SCAN", "starting_structure": "a calculated one from the Alexandria database"}, "ground_state": {"method": "r²SCAN", "program": "dft", "energy_above_hull_meV_per_atom": 30, "magnetic_order": "none"}, "notes_on_the_results": {"notes": ["Miller's ratio is the powder's d over the cube of the mean linear susceptibility. The run bounds its own numerical error at 0.01 pm/V in an entry of d."]}, "run_times": {"this_property": ["r²SCAN DFPT Raman tensors and χ⁽²⁾ with their ground state (11 atoms, 4×4×4 k-mesh, 6×6×6 k-mesh for the density and further k-points of its own for the field's response): 3.3 min on 16 vCPUs (AMD EPYC)."]}}